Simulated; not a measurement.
{"formula": "Y3SbAs2", "space_group": "Immm", "property": "electric field gradients and quadrupole couplings", "method": {"name": "r²SCAN+rVV10", "program": "dft", "known_error": "In our tests on 74 crystals, 83 quadrupole couplings of various elements lay typically 10% from the measured ones, and within 25% four times in five, though small ones can be far off."}, "notes": ["The gradients are for atoms at rest. Vzz is the tensor's principal value of largest size. A coupling is the size of eQVzz/h, for the isotope's tabulated quadrupole moment Q (Stone, IAEA, INDC(NDS)-0833, 2021). A site's number counts its element's sites in the structure's order.", "Spin–orbit coupling is left out, which can move the gradients at and beside Sb. In our tests it moved some heavy elements' by next to nothing, and Bi's in Bi₂Se₃ by over half."], "caution": "Some of these results are doubtful; see the notes after them.", "values": {"sites": {"Y1": {"Vzz_1e21_V_per_m2": -1.3, "asymmetry": 0.03}, "Y2": {"Vzz_1e21_V_per_m2": 1.46, "asymmetry": 0.1}, "Sb": {"Vzz_1e21_V_per_m2": -2.7, "asymmetry": 0.39, "isotope": "121Sb", "quadrupole_coupling_size_MHz": 35.5, "highest_NQR_line_MHz": 10.4}, "As": {"Vzz_1e21_V_per_m2": 1.69, "asymmetry": 0.24, "Vzz_axis": "along b (towards a neighbouring Y)", "isotope": "75As", "quadrupole_coupling_size_MHz": 12.7, "highest_NQR_line_MHz": 6.42}}}, "structure": {"cell": {"a": 4.175, "b": 5.956, "c": 12.614}, "sites": [["Y", "2a", 0, 0, 0], ["Y", "4i", 0, 0, 0.3229], ["Sb", "2d", 0.5, 0, 0.5], ["As", "4j", 0.5, 0, 0.1646]], "relaxed_in": "r²SCAN+rVV10", "starting_structure": "a calculated one from the Alexandria database"}, "ground_state": {"method": "r²SCAN+rVV10", "program": "dft", "energy_above_hull_meV_per_atom": 31, "magnetic_order": "none"}, "notes_on_the_results": {"notes": ["By Löwdin's projections, As's p orbital along the axis of Vzz holds 1.36 electrons, and the two across it 1.37 each on average. These counts move charge from anions to cations, so they compare only between sites with like neighbours, and to about 0.03 electron. In our tests an imbalance of under 0.2 electron followed the gradient poorly.", "At Y1, Y2 and Sb, a coarser mesh of k-points may change the gradient by up to a quarter, or by 0.04 × 10²¹ V/m² where it is small."]}, "run_times": {"this_property": ["r²SCAN+rVV10 single point with electric field gradients, 2 runs (6 atoms): 5 s (1,125 k-points) and 8 s (2,560 k-points) on 16 vCPUs (AMD EPYC).", "r²SCAN+rVV10 single point (6 atoms, 560 k-points): 15 s on 4 vCPUs (AMD EPYC).", "Together these used 4.5 vCPU-minutes."]}}